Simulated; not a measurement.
{"formula": "Mg7In3", "space_group": "C2/m", "property": "optical response and colour of a metal", "method": {"name": "r²SCAN", "program": "dft", "known_error": "In our tests on 21 metals, its reflectance near 633 nm missed the measured one by 4 percentage points in the median, but by 19 to 28 in copper, TiN and AuAl₂, and in an earlier test by 38 in VN."}, "notes": ["The spectrum is that of independent particles, without local fields or spin–orbit coupling. The free electrons' damping isn't calculated, but taken as 0.1 eV. The transitions between bands are smeared by 0.1 eV, and their lifetimes, which would smooth peaks and dips, are left out.", "A reflectance is a flat surface's at normal incidence, and the colour is that of its mirror reflection in daylight. They and ε are means over polarisations. The film is free-standing and has that mean ε, and the sunlight is AM1.5G. The sphere is far smaller than the wavelength, and a value for a range is a mean over photon energy.", "The lowest plasmon is taken as the first energy at which ε₁ rises through zero with an ε₂ under 2, or under 5 if that zero is sharp. The strongest peak of energy loss can lie far higher. Over 8 eV ε₁ often grazes zero, so the plasmon can be many eV wide, and another zero could have counted. Its energy hasn't been tested against measurement."], "structure": {"cell": {"a": 16.075, "b": 4.509, "c": 6.316, "beta": 102.42}, "sites": [["Mg", "2a", 0, 0, 0], ["Mg", "4i", 0.2012, 0, 0.6108], ["Mg", "4i", 0.3966, 0, 0.187], ["Mg", "4i", 0.4043, 0, 0.691], ["In", "2c", 0, 0, 0.5], ["In", "4i", 0.1979, 0, 0.1174]], "relaxed_in": "r²SCAN", "starting_structure": "a calculated one from the Alexandria database"}, "values": {"unscreened_plasma_energy_of_free_electrons_eV": 6.87, "least_unscreened_plasma_energy_over_polarisations_eV": 6.7, "polarisation_of_plasmon_and_onset": "none, as they are those of the mean ε", "lowest_plasmon_eV": 11.41, "interband_onset_eV": null, "reflectance_percent": {"450 nm": 84, "550 nm": 86, "633 nm": 85, "650 nm": 85}, "permittivity_at_633_nm": {"ε1": -34, "ε2": 19}, "interband_ε2": {"0.5 eV": 123, "0.75 eV": 77, "1 eV": 57, "1.25 eV": 49, "1.5 eV": 44, "2 eV": 17, "3 eV": 5.6, "5 eV": 1.0}, "plasmonic_quality_−ε1/ε2_at_633_nm": 1.8, "colour_CIELAB": {"L*": 94, "a*": 0, "b*": 1, "C*": 1}, "sunlight_absorbed_by_an_opaque_piece_percent": 16, "daylight_through_a_10_nm_film_percent": 17, "width_of_hyperbolic_range_eV": 0.0, "absorption_of_a_small_sphere_in_water_um2_per_um3": {"400 to 700 nm": 6.1, "700 to 1350 nm": 1.8}, "mean_interband_ε2_from_800_to_2500_nm": 65}, "ground_state": {"method": "r²SCAN", "program": "dft", "energy_above_hull_meV_per_atom": 9, "magnetic_order": "none"}, "notes_on_the_results": {"notes": ["The free electrons' plasma energy is 6.87 eV (7.1 along b, 6.8 nearly perpendicular to the ab plane and 6.7 at 5° from a). With the transitions between bands, the lowest plasmon lies at 11.41 eV, where the mean ε₁ rises through zero and ε₂, with the free electrons' part, is 0.08.", "The mean ε₂ of the transitions between bands is already over 1 at 0.3 eV, the lowest energy that is looked at, so no onset is given. A clear window, in which it stays under 1 just above the plasmon, is looked for only where the plasmon lies under 5 eV.", "At 633 nm, depending on the polarisation, the reflectance runs from 83 to 87%, a contrast of 4 points.", "The absorption of a small sphere of it in water has no strong, clear peak between 0.5 and 5 eV, but rises to 146 μm² per μm³ by 5 eV. The sphere's plasmon needs ε₁ near −3.5 and a small ε₂."]}, "run_times": {"this_property": ["r²SCAN single point with independent-particle optics (10 atoms, 280 k-points, 140-point k-mesh for the optics, 122 bands, k·p interpolation between the k-points): 44 s on 16 vCPUs (AMD EPYC)."]}}